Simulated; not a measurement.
{"property": "adsorption energy", "adsorbate": "GaBr3", "adsorbate_name": "gallium tribromide", "adsorbate_formula": "Br3Ga", "surface": "α-cristobalite SiO₂(101) with 4.9 single silanols per nm²", "series": ["Adsorption of compounds of Ga on α-cristobalite SiO₂(101) with 4.9 single silanols per nm², changing the ligands", "Adsorption of the compounds MBr3 on α-cristobalite SiO₂(101) with 4.9 single silanols per nm², changing the central atom M", "Adsorption of GaBr3 on the metals, nitrides and oxides that meet in selective deposition, changing the surface"], "definition": "The energy of the slab with one adsorbate, less those of the relaxed clean slab and the free adsorbate, so that a negative one means binding. It has no zero-point, thermal or spin–orbit term.", "method": "Plane-wave PAW DFT, with a dipole correction and Gaussian smearing of 0.01 eV, extrapolated to none. r²SCAN+rVV10 relaxed the slabs at a cutoff of 570 eV with the Γ point. rev-vdW-DF2, RPBE-D3, HSE06-D3 and ωB97M-V are self-consistent single points on those structures, at 510 eV (570 for ωB97M-V). D3 is the dftd3 library's, with zero damping for RPBE and Becke–Johnson damping for HSE06. The free adsorbate is in a box, at Γ. The DFT code's cutoffs are the middle of a smooth edge, and its single points have its search for lower electronic states. The slab's runs have no spin, and that with the adsorbate was tested for a magnetic state.", "slab": "The slab was cut from the bulk crystal, with two sheets of tetrahedra. Its lowest layers are held at the bulk's places, and their cut bonds are capped with H. Its top was annealed with the learned potential PET-MAD-S 1.6, and r²SCAN+rVV10 then chose among several forms. Its cell has 64 O, 32 Si and 16 H, and one adsorbate on one side, which is 0.61 per nm².", "search": "The learned potential PET-MAD with D3 and another learned potential proposed poses from 208 starts and 48 further moves. DFT took a few steps in 10 trials, and went on to relax 4. The search was for the whole molecule, and didn't look for its reactions, whose products may lie much lower. Starts were put in contact, so a barrier may lie between the gas and a structure here.", "known_errors": "Against 14 measured energies of small molecules on hydroxylated silica, r²SCAN+rVV10 failed our check. It missed them by 0.51 eV on average (95% of their mean), mostly binding too strongly, and changes between like cases by 0.30 eV (326%). The other methods' errors in the energies were 83% in rev-vdW-DF2, 78% in RPBE-D3, 101% in HSE06-D3 and 93% in ωB97M-V. All but one of those cases set a powder against the best site of a small patch of glass, which has deep hollows and strained Si. They leave out additions across a Si–O bond, by a rule made after the first results. On quartz, the one crystal, r²SCAN+rVV10's error was 5%. None of those adsorbates had Br or Ga. In 76 adsorptions of molecules on silicon and, less often, its oxide and nitride, mostly weak ones, the mean differences from our values corrected to CCSD(T) were 8% (0.05 eV) for r²SCAN+rVV10, 10% for rev-vdW-DF2, 12% for ωB97M-V, 15% for RPBE-D3 and 17% for HSE06-D3. In 70 random cases, two searches that were at least as thorough as this one differed by over 0.05 eV in five (by up to 1.2 eV, or about 50%), and in a sixth only one of them found a minimum with the molecule whole. So a lower structure is missed in a few per cent or more. In 25 cases, 1.3 to 2 times the area moved the energy by 0.02 eV on average (1%), and 0.19 at most. In 27 cases on nine crystalline faces, a slab half as thick again moved it by 0.01 eV on average (1%) and 0.08 at most, but on rutile TiO₂(110) the thickness moved it by up to 0.3 eV (12%).", "notes": ["The energies count from a single molecule, but its vapour can be largely dimers or larger clusters, from which it would bind less strongly."], "adsorption_energy_eV": {"r²SCAN+rVV10": -1.23, "rev-vdW-DF2": -1.02, "RPBE-D3": -0.93, "HSE06-D3": -1.31, "ωB97M-V": -1.22}, "agreement": "The 5 functionals agree on the sign. They span 0.38 eV, or 31% of r²SCAN+rVV10's value.", "log10_of_the_desorption_rate_per_s": {"about": "Only an estimate, which takes the binding energy for the barrier. Its prefactor of 1e16 per second is assumed, and could be off by two or three powers of ten. Each 0.1 eV of error in the energy is about another, and r²SCAN+rVV10 mostly binds too strongly, so the true rate is probably higher, and may lie outside the range. A reaction may come first.", "150 °C": {"r²SCAN+rVV10": 1, "range_over_the_functionals": [0, 5]}, "300 °C": {"r²SCAN+rVV10": 5, "range_over_the_functionals": [4, 8]}}, "in_r²SCAN+rVV10": {"geometry": {"about": "A bond here is a distance within 0.4 Å of the sum of two covalent radii, or 0.3 Å with H.", "binding": "Its Ga is bonded to 1 O of the surface. It accepts 2 hydrogen bonds.", "bonds_to_the_surface": {"adsorbate Ga (which had bonds to 3 Br) to surface O (which had bonds to 1 H and 1 Si)": {"ang": [2.01], "bond_index_ICOBI": [0.37]}}, "hydrogen_bonds_ang": [{"surface O–H···Br": 2.44}, {"surface O–H···Br": 2.58}], "height_of_its_lowest_Br_over_the_outermost_O_ang": 1.58, "its_most_changed_bonds_free_and_adsorbed_ang": {"Br–Ga": [[2.247, 2.307], [2.247, 2.3], [2.247, 2.271]]}, "angles_free_and_adsorbed_deg": {"at its bonded Ga": [[120.0, 120.0, 120.0], [115.7, 116.5, 117.5]]}, "largest_move_in_the_slab_but_for_H_ang": {"O": 0.34}, "shortest_distance_to_its_periodic_images_ang": 9.22}, "parts_of_the_energy_eV": {"straining_the_slab": 0.29, "straining_the_adsorbate": 0.26, "joining_the_two_in_those_shapes": -1.78}, "rVV10's_term_within_the_whole_eV": -0.28, "bader_charges_e": {"net_on_the_adsorbate's_atoms": -0.03, "at_its_closest_bonds_before_and_after": {"adsorbate Ga (which had bonds to 3 Br)": [1.37, 1.52], "surface O (which had bonds to 1 H and 1 Si)": [-1.45, -1.45]}}, "dipole_of_the_free_adsorbate_debye": 0.0, "shift_of_the_vacuum_level_on_adsorption_eV": 0.43, "vibrations": {"about": "Harmonic and unscaled. The slab is fixed but for atoms bonded to the adsorbate (unless 6.5 or more times as heavy as their partner), so some modes are partly the slab's. The zero-point change is with all of it fixed. The adsorbed list has only modes with over 12% of their kinetic energy on the adsorbate, so it may lack the Ga–O stretching against the surface, in which mostly the slab's lighter atom moves. Modes against the surface are rough, and those under 100 cm⁻¹ aren't listed.", "free_per_cm": [349, 347, 228, 110], "adsorbed_per_cm": [325, 308, 229, 164], "change_of_zero_point_energy_on_adsorption_eV": 0.02}, "structure": {"about": "In Å, from the slab's nearest atom, with z along the outward normal.", "cell_ang": [[12.857, 0.0, 0.0], [-2.052, 12.692, 0.0], [0.0, 0.0, 29.0]], "adsorbate": ["Ga -0.29 0.52 1.92", "Br 1.74 0.10 2.85", "Br -1.97 -0.97 2.47", "Br -0.91 2.72 1.66"], "nearest_atoms_of_the_slab": ["O 0.00 0.00 0.00", "H -3.31 -0.42 0.51", "H 0.02 -0.98 -0.11", "H -3.25 2.99 0.62", "O -3.59 0.04 -0.29", "Si 0.17 0.88 -1.42", "O -3.93 3.50 0.15", "O -1.17 1.71 -1.69", "O 1.43 1.87 -1.28", "O -2.30 5.14 -1.24"]}}, "orbital_levels_from_the_vacuum_eV": {"about": "A thin slab's edges differ from a thick crystal's, and may be those of either face. An empty level within 1.2 eV of the vacuum is left out.", "r²SCAN+rVV10": {"clean_slab_over_the_whole_zone": {"highest_filled": -8.31, "lowest_empty": -1.59}, "free_adsorbate": {"highest_filled": -7.7, "lowest_empty": -2.97}, "with_the_adsorbate_on_the_mesh": {"highest_filled": -7.59, "lowest_empty": -2.49, "shares_of_those_on_the_adsorbate": [0.97, 0.8]}}, "HSE06": {"clean_slab_over_the_whole_zone": {"highest_filled": -9.17, "lowest_empty": -1.4}, "free_adsorbate": {"highest_filled": -8.28, "lowest_empty": -2.73}, "with_the_adsorbate_on_the_mesh": {"highest_filled": -8.13, "lowest_empty": -2.24, "shares_of_those_on_the_adsorbate": [0.97, 0.75]}}}, "runs_below": "They are those on the slab with its adsorbate, and any that ran out of memory. The references' had like inputs, and are left out with their warnings. The first steps were stopped after six on purpose, which the DFT code can call a failure.", "run_times": ["relaxations with a learned potential, and not DFT (116 atoms): 35 s on one shared H100.", "search for poses with the learned potential PET-MAD-S 1.6.0 and D3 (116 atoms): 1,026 s on 16 vCPUs (AMD EPYC).", "r²SCAN+rVV10 first steps from several poses in the DFT code, 3 runs (116 atoms): 221 to 373 s each on 8 vCPUs (AMD EPYC).", "r²SCAN+rVV10 relaxation, 4 runs (116 atoms): 43 to 276 s each on 8 vCPUs (AMD EPYC).", "r²SCAN+rVV10 forces at displaced structures, for vibrations, in the DFT code (116 atoms): 836 s on 8 vCPUs (AMD EPYC).", "r²SCAN+rVV10 single point, 2 runs (116 atoms): 114 to 521 s each on 8 vCPUs (AMD EPYC, Intel Xeon).", "rev-vdW-DF2 and RPBE single points (116 atoms): 30 s on 8 vCPUs (AMD EPYC).", "HSE06 single point (116 atoms): 12 s on one H200.", "ωB97M-V single point (116 atoms): 22 s on one H200."]}